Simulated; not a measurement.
{"property": "capture of carriers at a defect's level", "host": "α-Al₂O₃", "formula": "Al2O3", "space_group": "R-3c", "defect": "Si on a site of Al next to Si on a site of Al", "symbol": "Si_Al–Si_Al", "level": "(-1/-2)", "series": ["Capture at the levels of Si_Al–Si_Al in α-Al₂O₃", "Capture at the (-1/-2) level of Si_Al in α-Al₂O₃, alone and with a neighbouring defect"], "method": "Every value is calculated by DFT, and not measured, in our plane-wave PAW DFT code. Each is under its method's name: the screened hybrid HSE06; DD-r²SCAN, which is r²SCAN with a share of 1/ε∞ = 0.322 of unscreened exact exchange; the middle-range hybrid HISS; or plain r²SCAN, whose gap is too narrow. The cell has 190 sites, on r²SCAN's lattice, with one mean-value k-point and smooth cutoffs centred on 510 eV (HSE06 and HISS) and 540 eV (DD-r²SCAN and r²SCAN). Each charge's start came from a search of many sites, shapes and spins in r²SCAN and HSE06, on an earlier build. HSE06 relaxed those starts. To find two states that a downhill path joins, one charge's structure is then given the other charge and relaxed. Each method relaxed both states at those spins, and followed each along the line through the minima, with closed shells kept unpolarised. Lower electronic states were searched for at both minima's structures, and not at the other points. The points take a looser SCF tolerance than the default, which moved a test's energy by under 0.2 meV. Where the carrier leaves its orbital on the defect, the difference of the two curves is extended as a straight line. Levels have Kumagai and Oba's correction (Phys. Rev. B 89, 195205), and count from that method's own band edges. The ions beyond the cell are added, as a second vibration that a point charge displaces, to the relaxation energies, Huang–Rhys factors, light, barriers and cross-sections. Cross-sections follow Alkauskas, Yan and Van de Walle (Phys. Rev. B 90, 075202), on each method's anharmonic curves. All take HSE06's electron–phonon coupling with the bands within 26 meV of the edge, uncorrected for the cell's charge, and a point charge's Sommerfeld factor at HSE06's harmonic mean mass. That analysis is by our own code. There is no spin–orbit coupling, dispersion term, vibrational entropy or narrowing of the gap by vibrations.", "lab_check": {"result": "This kind missed most of the marks that were set before it was compared with measurements. Only its levels passed. The figures are HSE06's, mostly for Si, Ge and GaN, and no gate oxide or silicon nitride was checked.", "levels": "Passed in HSE06 and DD-r²SCAN, and missed in the other two. 55 of 57 were found, and missed by 0.13 eV on average (10% of the gap), and by up to 0.67. DD-r²SCAN's missed by 0.13, HISS's by 0.18 and r²SCAN's by 0.28. Differences within a host missed by 0.14 eV, which is 90% of their mean size, though those over 0.2 eV had the right sign in 93% of pairs. The only three in oxides (Ga₂O₃ and ZnO) were all about 0.4 eV too shallow (34 to 71% of their depth). HSE06's gaps of GaN and AlN are 8% too narrow, and the other hybrids' 5 to 16% too wide. Oxides' gaps may be further off.", "relaxation_energies": "Missed. 20 were too large by 0.17 eV on average (53% of the measured mean), as an offset and not a factor, and the other hybrids' were larger still. In GaN about 0.07 eV of that comes from how the measured ones are defined. Changes within a host were good to 28%, and those over 0.1 eV had the right sign in 96% of pairs. Ten phonon energies were 37% too low, largely as they leave out the ions beyond the cell.", "light": "Missed. All 16 energies were too low, by 0.45 eV on average (17%; DD-r²SCAN's missed by 12% and HISS's by 11%) and by up to 1.3 in ZnO, though changes over 0.2 eV within a host all had the right sign. Ten widths in GaN were within 11% on average, but their order was unreliable.", "cross_sections": "Missed badly. 30 of 44 got a value. The 16 that release under three times their relaxation energy were off by a median factor of 10, and by up to 10⁵. The other 14 were off by a median factor of about 6,000, and by up to 10¹⁰ or more, nearly all too low, as were all 7 at attractive centres.", "barriers": "Missed. The cross-sections' own had a value for only 11, which missed by 0.02 eV on average, or as much as their size. Of the 16 classical barriers on the curves, 8 were under 0.1 eV, and the rest were 0.12 to 2.3 eV. So a high barrier or a small cross-section here doesn't show that the real capture is slow."}, "known_error": "A random sample, of 69 levels of 25 defects, was repeated in HSE06 in a cell about twice as large, at one k-point. In gaps over 2 eV the levels moved by 0.3% of the gap on average, the relaxation energies by 1.5% of their mean and the barriers by 5% of theirs. In narrower gaps those were 1.3%, 7% and 27%, the last mostly in a few cases. Cross-sections typically moved under twofold, but at worst by over 10⁵ (in Ge). By the later, fuller set of those repeats, about one in nine distances between the minima, and one in seven Huang–Rhys factors, moved by 10% or more. Searching 26 crossings in all coordinates changed their barriers by about 20% of their mean, and lowered 5 by over 0.1 eV. In a small cell, VASP's HSE06 repeated 172 sums of the two relaxation energies to 0.3% of their mean in the wider gaps, and to 0.5% in the narrower. In one more it ended in another electronic state, and was 55% higher. A barrier that rests on an extended curve is rough. Searching 61 defects again, with three times the random moves, found a lower state at 7 of their 183 stable charges (4%).", "definitions": "Q is the mass-weighted distance along the straight line from the higher charge's minimum (x = 0) to the lower's (x = 1). A charge's relaxation energy is its energy at the other's structure above its own minimum. Its phonon energy is from the cell's curvature along Q about that minimum, and its Huang–Rhys factor counts the phonons in its relaxation. A barrier on the curves is the least classical energy at which the two states meet, with the carrier at its band's edge. Tunnelling or a crossing off the line can make a real activation energy far lower, and a repulsive centre's field adds to it. Marcus's is (released − λ)²/4λ, for the mean relaxation energy λ, where the two are within twofold. A capture is inverted if it releases more than the final charge's relaxation energy. Light's energies are vertical ones, between the level and that band's edge. They're given where they lie in the gap and both charges keep the carrier on the defect, and don't show that it glows. A width is at half height, for a Gaussian. It takes one vibration along the line for all those in the cell, and so is narrower than they would give wherever soft and stiff ones both take part. A cross-section is for direct capture by many phonons alone, into one final structure, and is the coefficient over √(3kT/m), with the density-of-states mass. It leaves out capture through excited or hydrogen-like states, other vibrations, Auger capture and light, so a real one can be far larger. The carrier is taken to be in its band, though many oxides trap holes by themselves. A host's atom between the sites, with an empty site beside it, has sometimes just swung aside by about 1 Å, with its bonds whole. A small v is a vacancy.", "notes_with_values_in_HSE06_unless_they_name_another_method": ["Some of these results are doubtful; see the notes after them."], "band_gap_eV": {"HSE06": 8.11, "DD-r²SCAN": 10.15, "HISS": 9.45, "r²SCAN": 7.15}, "level_above_valence_band_eV": {"HSE06": 6.25, "DD-r²SCAN": 7.57, "HISS": 7.06, "r²SCAN": 5.61}, "distance_between_the_minima_u½Å": {"HSE06": 2.21, "DD-r²SCAN": 2.25, "HISS": 2.27, "r²SCAN": 2.24}, "longest_move_of_an_atom_Å": {"HSE06": 0.24, "DD-r²SCAN": 0.26, "HISS": 0.27, "r²SCAN": 0.25}, "part_of_each_relaxation_energy_from_ions_beyond_the_cell_eV": 0.39, "states": [{"charge": -1, "net_spin_μB": 1, "structure_in_HSE06": "One Si lies 0.98 Å from a 6-fold site of Al, with 3 O at 1.79 Å and 1 Si at 2.15 Å. One Si lies between the sites, with 3 O at 1.63 Å and 1 Si at 2.15 Å. A 6-fold site of Al is empty, 3.63 Å from the Si and 1.48 Å from the Si. Those two atoms are 2.15 Å apart.", "relaxation_energy_eV": {"HSE06": 2.09, "DD-r²SCAN": 2.26, "HISS": 2.29, "r²SCAN": 2.09}, "phonon_energy_meV": {"HSE06": 54, "DD-r²SCAN": 55, "HISS": 55, "r²SCAN": 53}, "Huang_Rhys_factor": {"HSE06": 35.0, "DD-r²SCAN": 37.0, "HISS": 38.0, "r²SCAN": 36.0}}, {"charge": -2, "net_spin_μB": 0, "structure_in_HSE06": "One Si lies between the sites, with 3 O at 1.89 Å, 1 Si at 2.17 Å and 1 Al at 2.45 Å. One Si lies between the sites, with 3 O at 1.63 Å and 1 Si at 2.17 Å. A 6-fold site of Al is empty, 3.79 Å from the Si and 1.62 Å from the Si. A 6-fold site of Al is empty, 1.14 Å from the Si and 1.03 Å from the Si. The two empty sites are 2.65 Å apart. Those two atoms are 2.17 Å apart.", "relaxation_energy_eV": {"HSE06": 2.09, "DD-r²SCAN": 2.28, "HISS": 2.33, "r²SCAN": 2.02}, "phonon_energy_meV": {"HSE06": 59, "DD-r²SCAN": 60, "HISS": 61, "r²SCAN": 58}, "Huang_Rhys_factor": {"HSE06": 32.0, "DD-r²SCAN": 35.0, "HISS": 36.0, "r²SCAN": 32.0}}], "electron_capture": {"reaction": "Si_Al–Si_Al(-1) + e⁻ → Si_Al–Si_Al(-2)", "centre": "repulsive", "energy_released_eV": {"HSE06": 1.86, "DD-r²SCAN": 2.58, "HISS": 2.39, "r²SCAN": 1.54}, "barrier_on_the_curves_eV": {"HSE06": 0.01, "DD-r²SCAN": 0.01, "HISS": 0.0, "r²SCAN": 0.04}, "Marcus's_barrier_eV": {"HSE06": 0.01, "DD-r²SCAN": 0.01, "HISS": 0.0, "r²SCAN": 0.03}, "emitted_light_eV": {"DD-r²SCAN": 0.3, "HISS": 0.06}, "absorbed_light_that_frees_the_carrier_eV": {"HSE06": 3.96, "DD-r²SCAN": 4.84, "HISS": 4.67, "r²SCAN": 3.64}, "direct_multiphonon_cross_section_at_300_K_cm²": {"HSE06": 5.8e-16, "DD-r²SCAN": 5.8e-16, "HISS": 7.3e-16, "r²SCAN": 2.6e-16}, "its_range_among_the_hybrids_in_decades": 0.1, "in_HSE06": {"coupling_eV_per_u½Å": 0.12, "coupling_taken_at": "Si_Al–Si_Al(-2)", "Sommerfeld_factor_at_300_K": 0.011, "coefficient_at_300_K_cm³_per_s": 1.1e-08, "cross_section_cm²": {"150 K": 1.7e-16, "450 K": 9.3e-16}, "its_activation_energy_near_300_K_eV": 0.04}}, "hole_capture": {"reaction": "Si_Al–Si_Al(-2) + h⁺ → Si_Al–Si_Al(-1)", "centre": "attractive", "energy_released_eV": {"HSE06": 6.25, "DD-r²SCAN": 7.57, "HISS": 7.06, "r²SCAN": 5.61}, "barrier_rests_on_an_extended_curve_in": "HSE06, DD-r²SCAN, HISS and r²SCAN", "barrier_on_the_curves_eV": {"HSE06": "over 2.5", "DD-r²SCAN": "over 2.5", "HISS": "over 2.5"}, "Marcus's_barrier_eV": {"HSE06": 2.07, "DD-r²SCAN": "over 2.5", "HISS": 2.45, "r²SCAN": 1.53}, "emitted_light_eV": {"HSE06": 4.16, "DD-r²SCAN": 5.31, "HISS": 4.77, "r²SCAN": 3.51}, "its_width_at_0_K_eV": {"HSE06": 0.84, "DD-r²SCAN": 0.88, "HISS": 0.88, "r²SCAN": 0.84}, "absorbed_light_that_frees_the_carrier_eV": {"DD-r²SCAN": 9.85, "HISS": 9.39}, "doubts_on_the_cross_section": "An attractive centre often captures much faster through its hydrogen-like states.", "direct_multiphonon_cross_section_at_300_K_cm²": {"HSE06": "under 1e-24", "DD-r²SCAN": "under 1e-24", "HISS": "under 1e-24", "r²SCAN": "under 1e-24"}, "in_HSE06": {"coupling_eV_per_u½Å": 0.0039, "coupling_taken_at": "Si_Al–Si_Al(-1)", "Sommerfeld_factor_at_300_K": 31.0}}, "agreement_between_methods": {"the_level_lies": {"in the gap's upper half": "HSE06, DD-r²SCAN, HISS and r²SCAN"}, "the_lower_barrier_on_the_curves_is": {"the electron's": "HSE06, DD-r²SCAN, HISS and r²SCAN"}, "the_electron's_capture_is": {"not inverted": "HSE06 and r²SCAN", "inverted": "DD-r²SCAN and HISS"}, "the_hole's_capture_is": {"inverted": "HSE06, DD-r²SCAN, HISS and r²SCAN"}, "range_of_λ_among_the_hybrids_as_percent_of_its_mean": 10}, "atoms_in_HSE06": {"orbital_that_takes_the_carrier": "By Löwdin's projections at x = 0.5 and one k-point, which can make like atoms differ, it has 50% on Si1 (mostly p), 9% on Al1 (mostly p), 6% on O5 (mostly p), 6% on O4 (mostly p), 6% on O6 (mostly p) and 5% on O11 (mostly p), and 2% on the half of the atoms that is furthest from the defect.", "bonds_and_near_distances_that_change_most_Å_from_-1_to_-2": ["Al1–O13 1.975 → 2.137", "Al1–O15 1.975 → 2.137", "Al1–O14 1.975 → 2.137", "Si1–O4 1.787 → 1.888", "O6–Si1 1.788 → 1.888", "O5–Si1 1.787 → 1.888"], "columns": "atom | place at x = 0, in Å from the defect's middle | move to x = 1, in Å | moments at x = 0 and 1, in μB", "nearest_atoms": ["Si1 | 0.00 0.00 1.93 | 0.00 0.00 0.15 | 0.42 0.00", "Si2 | 0.00 0.00 -0.22 | 0.00 0.00 0.14 | 0.01 0.00", "O1 | -1.60 -0.08 -0.52 | 0.02 0.01 0.04 | 0.00 0.00", "O2 | 0.73 1.43 -0.52 | 0.00 -0.02 0.04 | 0.00 0.00", "O3 | 0.87 -1.35 -0.52 | -0.01 0.01 0.04 | 0.00 0.00", "O4 | -0.80 1.60 1.90 | -0.04 0.08 -0.03 | 0.07 0.00", "O5 | -0.99 -1.49 1.90 | -0.05 -0.07 -0.03 | 0.07 0.00", "O6 | 1.78 -0.11 1.90 | 0.09 -0.01 -0.03 | 0.07 0.00", "O7 | -1.04 1.49 -2.61 | 0.00 0.00 0.00 | 0.00 0.00", "O8 | -0.77 -1.65 -2.61 | 0.00 0.00 0.00 | 0.00 0.00", "O9 | 1.81 0.16 -2.61 | 0.00 0.00 0.00 | 0.00 0.00", "O10 | -1.72 0.10 4.00 | -0.12 0.00 0.04 | 0.06 0.00", "O11 | 0.95 1.44 4.00 | 0.06 0.10 0.04 | 0.06 0.00", "O12 | 0.77 -1.54 4.00 | 0.06 -0.10 0.04 | 0.06 0.00", "Al1 | 0.00 0.00 4.78 | 0.00 0.00 -0.24 | 0.07 0.00", "O13 | -0.73 -1.26 6.11 | -0.01 0.00 -0.02 | 0.00 0.00", "O14 | -0.72 1.26 6.11 | 0.00 0.01 -0.02 | 0.00 0.00", "O15 | 1.46 0.00 6.11 | 0.01 -0.01 -0.02 | 0.00 0.00"]}, "curves_in_HSE06": {"columns": "x | Q in u½Å | the cell's energy in eV above its own minimum, of Si_Al–Si_Al(-1) | of Si_Al–Si_Al(-2). Brackets mark a point that the curve leaves out, as one charge's electrons are changing their state there or before it, and a dash one that wasn't obtained.", "points": ["-1.26 | -2.79 | 2.500 | –", "-0.91 | -2.02 | 1.388 | (4.261)", "-0.60 | -1.32 | 0.599 | (3.439)", "-0.29 | -0.64 | 0.140 | 2.558", "0.00 | 0.00 | 0.000 | 1.693", "0.25 | 0.55 | 0.106 | 1.007", "0.50 | 1.10 | 0.422 | 0.468", "0.75 | 1.66 | 0.952 | 0.122", "1.00 | 2.21 | 1.699 | 0.000", "1.27 | 2.81 | 2.763 | 0.155", "1.53 | 3.38 | 4.011 | 0.618", "1.78 | 3.94 | (5.328) | 1.421", "2.04 | 4.50 | – | 2.628"]}, "host_crystal": {"primitive_cell_Å": ["-4.7596 0.0000 0.0000", "2.3798 -4.1219 0.0000", "-2.3798 1.3740 4.3321"], "supercell_matrix": [[-2, -3, -1], [0, 2, -1], [3, 0, -1]], "nearest_image_Å": 12.7, "means_over_directions_in_r²SCAN": {"optical_permittivity": 3.1, "static_permittivity": 10.1, "mean_longitudinal_optical_phonon_meV": 108}, "masses_of_one_band_and_valley_in_HSE06": {"electron": {"density_of_states": 0.38, "harmonic_mean": 0.38}, "hole": {"density_of_states": 2.1, "harmonic_mean": 0.9}}}, "notes_on_the_results": {"notes_with_values_in_HSE06_unless_they_name_another_method": ["In Si_Al–Si_Al(-1), Si has left its site.", "Si_Al–Si_Al(-1) is never the lowest charge (a negative U), by at least 0.16 eV: +2 and -2 are equal at 6.41 eV from the valence band's edge.", "In Si_Al–Si_Al(-2), Si has left its site."]}, "run_times": ["HSE06 relaxation and search for lower electronic states in our DFT code, 3 runs (190 atoms): 20 to 37 s each on one H100.", "HSE06 in our DFT code: both charges' relaxations, the points of both curves, and the searches for lower electronic states (190 atoms): 133 s on one H100.", "HSE06 relaxation of the perfect supercell, and band edges in the primitive cell, in our DFT code (190 atoms): 22 s on one H200.", "HSE06 electron–phonon couplings with the band edges in our DFT code (190 atoms): 104 s on one H100.", "DD-r²SCAN in our DFT code: both charges' relaxations, the points of both curves, and the searches for lower electronic states (190 atoms): 189 s on one H100.", "DD-r²SCAN relaxation of the perfect supercell, and band edges in the primitive cell, in our DFT code (190 atoms): 14 s on one H200.", "HISS in our DFT code: both charges' relaxations, the points of both curves, and the searches for lower electronic states (190 atoms): 194 s on one H100.", "HISS relaxation of the perfect supercell, and band edges in the primitive cell, in our DFT code (190 atoms): 28 s on one H200.", "r²SCAN in our DFT code: both charges' relaxations, the points of both curves, and the searches for lower electronic states (190 atoms): 529 s on 32 vCPUs (Intel Xeon 6975P-C).", "r²SCAN relaxation of the perfect supercell, and band edges in the primitive cell, in our DFT code (190 atoms): 12 s on 32 vCPUs (AMD EPYC)."]}